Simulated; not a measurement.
{"series": "Capture at the levels of As_Ga–Zn_Ga in zinc-blende GaAs", "what_changes": "the charge", "about": "These values are gathered from the members' own records, and the series may have further members that aren't given here. A pair of members is compared in the methods that have both. The methods disagree on it if two put it in opposite orders, each by more than any stated margin, and it's otherwise too close to tell if one is within that margin. Signs are counted likewise. A percentage is null where the mean size is within the margin. Agreement between methods doesn't show that they're right.", "quantities": [{"quantity": "the level above the valence band, in eV", "methods_and_checks": ["DFT, in supercells of 120 to 224 sites, with the screened hybrid HSE06, r²SCAN with 1/ε∞ of exact exchange (DD-r²SCAN), the middle-range hybrid HISS and plain r²SCAN. Each has its own band edges and its own curves, along the line between the two charges' minima. A small v is a vacancy. HSE06's levels passed their lab check, missing 55 measured ones, mostly in Si, Ge and GaN, by 0.13 eV on average (10% of the gap), while HISS's and r²SCAN's failed it. HSE06's differences within a host missed by 0.14 eV, nearly their own mean size, its only three in oxides were about 0.4 eV too shallow, and no gate oxide or silicon nitride was checked."], "members": [{"member": "(+1/0)", "HSE06": 0.75, "DD-r²SCAN": 0.67, "HISS": 0.95, "r²SCAN": 0.46}, {"member": "(0/-1)", "HSE06": 1.08, "DD-r²SCAN": 1.06, "HISS": 1.3, "r²SCAN": 0.83}], "agreement": {"margin": 0.03, "all methods": {"on_each_member's_sign": {"agree": 2, "disagree": 0}, "on_each_pair's_order": {"disagree": 0}}, "DD-r²SCAN against HSE06": {"on_each_member's_sign": {"agree": 2, "disagree": 0}, "on_each_pair's_order": {"disagree": 0}, "mean_difference": -0.05, "mean_absolute_difference_as_percent_of_the_mean_size": 5.5, "mean_absolute_difference_in_changes_between_members_as_percent_of_their_mean_size": 18.2}, "HISS against HSE06": {"on_each_member's_sign": {"agree": 2, "disagree": 0}, "on_each_pair's_order": {"disagree": 0}, "mean_difference": 0.21, "mean_absolute_difference_as_percent_of_the_mean_size": 23.0, "mean_absolute_difference_in_changes_between_members_as_percent_of_their_mean_size": 6.1}, "r²SCAN against HSE06": {"on_each_member's_sign": {"agree": 2, "disagree": 0}, "on_each_pair's_order": {"disagree": 0}, "mean_difference": -0.27, "mean_absolute_difference_as_percent_of_the_mean_size": 29.5, "mean_absolute_difference_in_changes_between_members_as_percent_of_their_mean_size": 12.1}}}, {"quantity": "the mean of the two charges' relaxation energies, in eV", "methods_and_checks": ["DFT, in supercells of 120 to 224 sites, with the screened hybrid HSE06, r²SCAN with 1/ε∞ of exact exchange (DD-r²SCAN), the middle-range hybrid HISS and plain r²SCAN. Each has its own band edges and its own curves, along the line between the two charges' minima. A small v is a vacancy. These missed their lab check: 20 in HSE06, mostly in GaN, were too large by 0.17 eV on average (53% of their mean), as an offset and not a factor, though changes within a host were good to 28%."], "members": [{"member": "(+1/0)"}, {"member": "(0/-1)"}]}, {"quantity": "the classical barrier to capturing an electron, in eV, where the level is in the gap and the curves give one under 2.5", "methods_and_checks": ["DFT, in supercells of 120 to 224 sites, with the screened hybrid HSE06, r²SCAN with 1/ε∞ of exact exchange (DD-r²SCAN), the middle-range hybrid HISS and plain r²SCAN. Each has its own band edges and its own curves, along the line between the two charges' minima. A small v is a vacancy. These missed their lab check: half of 16 in HSE06 were 0.12 to 2.3 eV where the measured activation energy is under 0.09, so a high one doesn't show that the real capture is slow."], "members": [{"member": "(+1/0)", "note": "r²SCAN's rests on an extended curve."}, {"member": "(0/-1)", "HSE06": 0.04, "DD-r²SCAN": 0.06, "r²SCAN": 0.0}]}, {"quantity": "the classical barrier to capturing a hole, in eV, where the level is in the gap and the curves give one under 2.5", "methods_and_checks": ["DFT, in supercells of 120 to 224 sites, with the screened hybrid HSE06, r²SCAN with 1/ε∞ of exact exchange (DD-r²SCAN), the middle-range hybrid HISS and plain r²SCAN. Each has its own band edges and its own curves, along the line between the two charges' minima. A small v is a vacancy. These missed their lab check: half of 16 in HSE06 were 0.12 to 2.3 eV where the measured activation energy is under 0.09, so a high one doesn't show that the real capture is slow."], "members": [{"member": "(+1/0)", "note": "r²SCAN's rests on an extended curve."}, {"member": "(0/-1)", "note": "DD-r²SCAN's and r²SCAN's rest on an extended curve."}]}]}